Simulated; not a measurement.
{"conductor": "NiAl (CsCl type)", "boundary": "Σ3 (111)[1-10] symmetric tilt boundary", "disorientation_deg": 60.0, "guest": "Cl in place of Al", "series": ["The resistance that guests add to the Σ3 (111)[1-10] symmetric tilt boundary of NiAl (CsCl type)", "The resistance that Cl adds to conductors' grain boundaries"], "method": "Landauer transmission at zero bias between two semi-infinite perfect crystals, from plane-wave PAW DFT in our DFT code, in r²SCAN, PBEsol and LAK (the meta-GGA of Lebeda, Aschebrock and Kümmel), all on one structure. The junction's potential comes from a slab of 61 atoms, with about 15 Å or more of each crystal, k-points that span 38 Å or more, a Gaussian smearing of 0.1 eV and no search for lower electronic states. Each crystal's potential comes from a bulk run of its own. The plane waves fade out smoothly around 480 eV in r²SCAN, 390 eV in PBEsol and 570 eV in LAK. The conductance per area, G, is averaged over the electrons' energies at 300 K, with the atoms at rest, and is summed over 1,303 inequivalent k-points in r²SCAN, which the program refined. With G₁ and G₂ the perfect crystals' ballistic conductances, the specific resistance is 1/G − (1/G₁ + 1/G₂)/2, a formula that takes the arriving electrons' directions to be randomised. 1 fΩ m² is 10⁻¹⁵ Ω m². Those sizes and methods are of the cell with 7.04 guests per nm². The clean boundary has the same cutoffs, in its own repeat.", "structure_found_by": "The clean boundary is flat, ordered and at 0 K. 665 trials on interatomic potentials, ranked by the learned potential PET-MAD, proposed its forms, at the crystal's own composition. r²SCAN relaxed the best in a periodic bicrystal, whose boundaries are about 14 Å apart, and this is the lowest that ended soundly, or the simplest that ties with it. It was then set between two perfect crystals at r²SCAN's lattice, which were held at the offset of that bicrystal's grains, and r²SCAN relaxed the 21 Å between them again, in a slab with about 7 Å or more of each. At 1.76 guests per nm², a learned potential proposed the guest's sites, r²SCAN relaxed 3 of them, and the lowest sound one was taken. Each denser cell starts from that site in a smaller repeat, with no new search, so it needn't be the lowest form at its coverage, and whether it would form wasn't calculated. Every cell was relaxed as a bicrystal with guests at one of its two boundaries, whose grains could part and slide, and then between perfect crystals as the clean one was. The guests are an ordered array, and not a random one. The dilute guest had no moment over 0.1 μB, so no cell has spin.", "tests": "On 15 ordered grain boundaries in 11 conductors, 25 Å of each crystal in the slab changed the resistance by at most 0.5%. Relaxing a region about 10 Å thicker around each of those boundaries changed its resistance by at most 2%. As a second code, SIESTA with TBtrans repeated 200 of our smaller ordered boundaries in PBEsol, on the same structures and by the same formula. Of those, 95 had a guest, and 183 were drawn at random. It gave no result on 2 more. Our DFT code's whole resistance differed from SIESTA's by a median 1.3%, and by at most 20%. In seven null tests, in which the guest was the host's own atom in a shaken supercell, the resistance came within 1.5% of the clean boundary's, and our margin for a real change is twice that. Without the refined run, what the guests add in the main method moved by a median 0.2% of the clean boundary's resistance, and by at most 3%, in 51 cells of 19 cases. A null test at copper's coherent twin was then 3.6% off, so without that run the margin is 7% at a boundary that reflects under a tenth.", "lab_check": "We found no usable measurement of what a known amount of an impurity adds to a boundary's resistance. On elemental metals' clean boundaries this method missed its lab check, as in earlier studies, since real polycrystals resisted up to several times as much.", "the_dilute_site": {"about": "In r²SCAN, PBEsol and RPBE, on r²SCAN's structures, scaled to each method's lattice, at a fixed length and at 0 K. A negative energy favours the boundary over the guest's lowest such site in the bulk. In 20 tests, twice the area moved such an energy by about 0.04 eV on average (3 to 6% of the mean size), and by 0.2 eV at most. The lab check above isn't of these energies.", "sort": "in place of Al", "distance_from_the_boundary's_plane_A": 1.23, "segregation_energy_eV": {"r²SCAN": -1.01, "PBEsol": -0.86, "RPBE": -0.87}}, "by_coverage": [{"guests_per_nm2": 1.76, "guests'_spacing_along_their_rows_and_between_those_A": [8.1, 7.0], "doubts": ["Some of these results are doubtful; see the notes after them."], "results": {"r²SCAN": {"specific_resistance_fOhm_m2": 1.15, "conductance_per_fOhm_m2": 0.4827, "perfect_crystal's_ballistic_conductance_per_fOhm_m2": 1.08, "percent_of_channels_reflected": 55.3, "program's_estimate_of_the_k_sum's_error_in_the_conductance_percent": 0.8}, "PBEsol": {"specific_resistance_fOhm_m2": 1.11, "conductance_per_fOhm_m2": 0.4921, "perfect_crystal's_ballistic_conductance_per_fOhm_m2": 1.08, "percent_of_channels_reflected": 54.6, "program's_estimate_of_the_k_sum's_error_in_the_conductance_percent": 0.8}, "LAK": {"specific_resistance_fOhm_m2": 1.18, "conductance_per_fOhm_m2": 0.4754, "perfect_crystal's_ballistic_conductance_per_fOhm_m2": 1.08, "percent_of_channels_reflected": 55.9, "program's_estimate_of_the_k_sum's_error_in_the_conductance_percent": 0.7}}, "clean_boundary's_specific_resistance_fOhm_m2": {"r²SCAN": 0.7, "PBEsol": 0.679, "LAK": 0.718}, "added_resistance_fOhm_m2": {"r²SCAN": 0.447, "PBEsol": 0.43, "LAK": 0.458}, "added_as_percent_of_the_clean": {"r²SCAN": 64, "PBEsol": 63, "LAK": 64}, "agreement": "All 3 methods with a value have it raise the resistance, by 63% to 64%.", "in_r²SCAN": {"guest's_neighbours_within_1.25_times_its_shortest_bonds_A": {"Ni": [2.32, 2.32, 2.32, 2.8, 2.8, 2.8], "Al": [2.81, 2.81, 2.81]}, "widening_over_the_clean_boundary_A": 0.1, "grains'_slide_from_the_start_A": 0.0, "largest_change_in_a_distance_under_3.5_A_from_the_start_A": 0.02, "guest's_Bader_charge_e": -0.7}, "notes_on_the_results": {"doubts": ["In r²SCAN and PBEsol and LAK this cell or the clean one lacks the second, refined self-consistent run, so their difference is less sure."]}}, {"guests_per_nm2": 3.52, "guests'_spacing_along_their_rows_and_between_those_A": [4.0, 7.0], "doubts": ["Some of these results are doubtful; see the notes after them."], "results": {"r²SCAN": {"specific_resistance_fOhm_m2": 1.22, "conductance_per_fOhm_m2": 0.4669, "perfect_crystal's_ballistic_conductance_per_fOhm_m2": 1.08, "percent_of_channels_reflected": 56.8, "program's_estimate_of_the_k_sum's_error_in_the_conductance_percent": 0.7}, "PBEsol": {"specific_resistance_fOhm_m2": 1.16, "conductance_per_fOhm_m2": 0.4808, "perfect_crystal's_ballistic_conductance_per_fOhm_m2": 1.08, "percent_of_channels_reflected": 55.7, "program's_estimate_of_the_k_sum's_error_in_the_conductance_percent": 0.7}, "LAK": {"specific_resistance_fOhm_m2": 1.27, "conductance_per_fOhm_m2": 0.4551, "perfect_crystal's_ballistic_conductance_per_fOhm_m2": 1.08, "percent_of_channels_reflected": 57.8, "program's_estimate_of_the_k_sum's_error_in_the_conductance_percent": 0.7}}, "clean_boundary's_specific_resistance_fOhm_m2": {"r²SCAN": 0.7, "PBEsol": 0.679, "LAK": 0.718}, "added_resistance_fOhm_m2": {"r²SCAN": 0.517, "PBEsol": 0.478, "LAK": 0.552}, "added_as_percent_of_the_clean": {"r²SCAN": 74, "PBEsol": 70, "LAK": 77}, "agreement": "All 3 methods with a value have it raise the resistance, by 70% to 77%.", "in_r²SCAN": {"guest's_neighbours_within_1.25_times_its_shortest_bonds_A": {"Ni": [2.17, 2.25, 2.29], "Al": [2.38]}, "widening_over_the_clean_boundary_A": 0.24, "grains'_slide_from_the_start_A": 0.21, "largest_change_in_a_distance_under_3.5_A_from_the_start_A": 0.69, "guest's_Bader_charge_e": -0.78}, "notes_on_the_results": {"doubts": ["From its start at the searched site the grains slid by 0.2 Å, and neighbours' distances changed by up to 0.7 Å. So the boundary has changed its form, and the added resistance includes that.", "In r²SCAN and PBEsol and LAK this cell or the clean one lacks the second, refined self-consistent run, so their difference is less sure."]}}, {"guests_per_nm2": 7.04, "guests'_spacing_along_their_rows_and_between_those_A": [4.0, 3.5], "doubts": ["Some of these results are doubtful; see the notes after them."], "results": {"r²SCAN": {"specific_resistance_fOhm_m2": 6.04, "conductance_per_fOhm_m2": 0.1436, "perfect_crystal's_ballistic_conductance_per_fOhm_m2": 1.08, "percent_of_channels_reflected": 86.7, "program's_estimate_of_the_k_sum's_error_in_the_conductance_percent": 0.8}, "PBEsol": {"specific_resistance_fOhm_m2": 5.23, "conductance_per_fOhm_m2": 0.1626, "perfect_crystal's_ballistic_conductance_per_fOhm_m2": 1.08, "percent_of_channels_reflected": 85.0, "program's_estimate_of_the_k_sum's_error_in_the_conductance_percent": 0.9}, "LAK": {"specific_resistance_fOhm_m2": 6.61, "conductance_per_fOhm_m2": 0.1327, "perfect_crystal's_ballistic_conductance_per_fOhm_m2": 1.08, "percent_of_channels_reflected": 87.7, "program's_estimate_of_the_k_sum's_error_in_the_conductance_percent": 0.8}}, "clean_boundary's_specific_resistance_fOhm_m2": {"r²SCAN": 0.7, "PBEsol": 0.679, "LAK": 0.718}, "added_resistance_fOhm_m2": {"r²SCAN": 5.34, "PBEsol": 4.55, "LAK": 5.89}, "added_as_percent_of_the_clean": {"r²SCAN": 763, "PBEsol": 670, "LAK": 821}, "agreement": "All 3 methods with a value have it raise the resistance, by 670% to 821%.", "in_r²SCAN": {"guest's_neighbours_within_1.25_times_its_shortest_bonds_A": {"Ni": [2.22, 2.42, 2.44]}, "widening_over_the_clean_boundary_A": 1.88, "grains'_slide_from_the_start_A": 1.79, "largest_change_in_a_distance_under_3.5_A_from_the_start_A": 2.48, "guest's_Bader_charge_e": -0.63}, "notes_on_the_results": {"doubts": ["From its start at the searched site the grains slid by 1.8 Å, and neighbours' distances changed by up to 2.5 Å. So the boundary has changed its form, and the added resistance includes that.", "The guests push the grains 1.9 Å further apart, so they may have parted them, and no method here has dispersion.", "In r²SCAN and PBEsol and LAK this cell or the clean one lacks the second, refined self-consistent run, so their difference is less sure."]}}], "the_boundary": {"about": "In r²SCAN, for the clean boundary in the periodic bicrystal. A bond joins unlike atoms within 3.1 Å. An atom is disturbed if its neighbours lie, as a root mean square, over a tenth of the shortest bond from their places in either grain.", "lattice_constants_A": [2.864, 2.864, 2.864], "energy_J_m2": 0.834, "excess_volume_A3_per_A2": 0.34, "repeat's_area_A2": 14.2, "the_boundary's_plane_is": "a mirror", "disturbed_atoms_per_nm2": 35.2, "net_bonds_missing_per_nm2": 14.1, "shortest_distances_A": {"bicrystal": {"Al–Al": 2.83, "Al–Ni": 2.34, "Ni–Ni": 2.36}, "bulk": {"Al–Al": 2.86, "Al–Ni": 2.48, "Ni–Ni": 2.86}}}, "structure_at_7.04_guests_per_nm2": {"guest's_place_among_the_atoms_between_counted_from_0": 10, "repeat_in_the_plane_A": [[4.05, 0.0, 0.0], [2.025, 3.5074, 0.0]], "lower_crystal": {"fills_the_heights_below_A": 2.962, "vectors_A": [[-2.025, 3.5074, 0.0], [-4.05, 0.0, 0.0], [-2.025, 1.1691, 1.6534]], "atoms_A": [["Ni", 3.173, 1.68, 4.202], ["Al", 3.173, 1.68, 6.682]]}, "atoms_between_A": [["Al", 5.197, 2.85, 3.373], ["Ni", 3.172, 1.681, 4.202], ["Al", 1.147, 0.512, 5.03], ["Ni", 5.197, 2.85, 5.848], ["Al", 3.172, 1.681, 6.696], ["Ni", 1.147, 0.512, 7.499], ["Al", 5.196, 2.851, 8.326], ["Ni", 3.17, 1.683, 9.182], ["Al", 1.143, 0.515, 10.025], ["Ni", 5.193, 2.853, 10.67], ["Cl", 5.209, 2.849, 12.895], ["Ni", 3.801, 1.332, 14.158], ["Al", 1.662, 0.224, 15.377], ["Ni", 3.645, 1.415, 16.483], ["Al", 1.628, 2.58, 17.105], ["Ni", 1.627, 0.243, 17.944], ["Al", 3.652, 1.412, 18.853], ["Ni", 1.626, 2.581, 19.632], ["Al", 1.626, 0.243, 20.465], ["Ni", 3.651, 1.412, 21.316], ["Al", 1.626, 2.582, 22.118], ["Ni", 1.625, 0.244, 22.957], ["Al", 3.65, 1.413, 23.782], ["Ni", 1.625, 2.582, 24.6], ["Al", 1.625, 0.244, 25.435]], "upper_crystal": {"fills_the_heights_above_A": 25.844, "vectors_A": [[2.025, -3.5074, 0.0], [4.05, 0.0, 0.0], [2.025, -1.1691, 1.6534]], "atoms_A": [["Ni", 1.625, 2.583, 19.643], ["Al", 1.625, 2.583, 22.124]]}}, "run_times": ["r²SCAN relaxation between two leads, in our DFT code, 2 runs (41 atoms): 14 to 92 s each on 16 vCPUs (AMD EPYC, Intel Xeon 6975P-C).", "r²SCAN relaxation of a bicrystal and its third vector, in our DFT code, 2 runs (128 atoms): 12 to 57 s each on 32 vCPUs (AMD EPYC).", "r²SCAN relaxation between two leads, in our DFT code (160 atoms): 18 s on one H100.", "r²SCAN transmission in our DFT code, 2 runs (122 to 240 atoms): 61 to 229 s each on one H100.", "PBEsol transmission in our DFT code, 2 runs (122 to 240 atoms): 66 to 181 s each on one H100.", "LAK transmission in our DFT code, 2 runs (122 to 240 atoms): 91 to 282 s each on one H100.", "r²SCAN transmission in our DFT code, 2 runs (61 atoms): 159 to 862 s each on 16 vCPUs (Intel Xeon, Intel Xeon 6975P-C).", "PBEsol transmission in our DFT code, 2 runs (61 atoms): 207 to 1,142 s each on 16 vCPUs (Intel Xeon).", "LAK transmission in our DFT code, 2 runs (61 atoms): 148 to 1,668 s each on 16 vCPUs (AMD EPYC, AMD EPYC 9755).", "r²SCAN relaxation of a bicrystal and its third vector, in our DFT code, 4 runs (32 to 64 atoms): 16 to 208 s each on 16 vCPUs (AMD EPYC, AMD EPYC 9755, Intel Xeon).", "r²SCAN relaxation between two leads, in our DFT code (82 atoms): 149 s on 32 vCPUs (AMD EPYC 9755)."]}